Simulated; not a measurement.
{"formula": "ZnS", "space_group": "F-43m", "property": "point defect", "of": {"defect": "Si on S's site"}, "method": {"name": "r²SCAN supercell at one k-point, searched from several starting structures in PBEsol, corrected for its size, and set against HSE06's band edges, with the energies of the states that are stable or nearly so from a larger supercell of 128 atoms", "program": "VASP 6.6.1, with our DFT code for the band edges and the permittivity, and pydefect 0.10.1 for the correction", "known_error": "This sort of defect wasn't checked systematically, but donors' levels deeper than 0.1 eV were 0.4 eV from measured ones on average, and anion vacancies' 0.6 eV; formation energies were 0.5 eV off for Schottky and Frenkel pairs, nearly all in halides, and a like calculation of neutral oxygen vacancies was 0.8 eV off; those tests had no larger supercell."}, "notes": ["The remaining notes are on the crystal's structure and ground state.", "The gap in r²SCAN is typically 20 to 30% too narrow, by our tests."], "caution": "Some of these results are doubtful; see the notes after them.", "structure": {"cell": {"a": 5.39}, "sites": [["Zn", "4a", 0, 0, 0], ["S", "4c", 0.25, 0.25, 0.25]], "relaxed_in": "r²SCAN", "starting_structure": "a measured one from the Crystallography Open Database"}, "values": {"host_band_gap_eV": 3.37, "stable_charges": null, "transition_levels": [{"charges": "+4/+3", "above_valence_band_eV": 0.57, "below_conduction_band_eV": 2.8}, {"charges": "+3/+2", "above_valence_band_eV": null, "below_conduction_band_eV": null}, {"charges": "+2/+1", "above_valence_band_eV": null, "below_conduction_band_eV": null}, {"charges": "+1/0", "above_valence_band_eV": 1.08, "below_conduction_band_eV": 2.29}, {"charges": "0/-1", "above_valence_band_eV": 1.76, "below_conduction_band_eV": 1.61}, {"charges": "-1/-2", "above_valence_band_eV": 2.64, "below_conduction_band_eV": 0.73}], "formation_energy_with_fermi_level_at_valence_band_top_eV": {"+4": 0.12, "+3": 0.69, "+2": null, "+1": 1.87, "0": 2.95, "-1": 4.71, "-2": 7.35}, "formation_energy_with_fermi_level_in_mid_gap_eV": 2.95, "growth_for_these_energies": {"favours_the_defect": "most", "chemical_potentials_from_elements_at_0_K_eV": {"Si": 0.0, "S": -1.96}, "in_equilibrium_with": ["elemental Si", "elemental Zn"]}, "unpaired_electrons": {"+4": 0, "+3": 1, "+2": 0, "+1": null, "0": 2, "-1": 1, "-2": 0}, "capture_of_a_carrier": {"charge_before": -1, "captures": "hole", "zero_phonon_line_eV": 1.76, "relaxation_energy_eV": 0.4, "mean_phonon_energy_meV": 25, "huang_rhys_factor": 16.2, "classical_barrier_to_nonradiative_capture_eV": 1.16, "emission_peak_if_radiative_eV": 1.36, "emission_width_at_300_K_eV": 0.35}}, "ground_state": {"method": "r²SCAN", "program": "our DFT code", "energy_above_hull_meV_per_atom": 0, "magnetic_order": "none"}, "notes_on_the_results": {"notes": ["Charges from +4 to −2 were calculated, in a supercell of 54 atoms whose images lie 11.4 Å apart. There, at one mean-value k-point, away from Γ, VASP relaxed 26 defect structures with PBEsol, and then, with r²SCAN, the best at each charge that the defect held. A relaxation stops, often at its first step in the second functional, once it is predicted to gain under 4 meV more in the first or 8 meV in the second, and that gain is counted. One that runs out of steps may have up to 50 meV left. The size correction (after Kumagai and Oba) uses a static permittivity of 8.5.", "Aligned by the mean electrostatic potential, HSE06's valence-band top lies 0.46 eV below r²SCAN's, and its conduction-band bottom 0.20 eV above r²SCAN's, whose gap is 2.71 eV with the supercell's settings. Unless it is said below, a deep level stays put while those edges move, so its depth changes by that edge's shift.", "With r²SCAN, VASP also relaxed the states that are stable or nearly so in a larger supercell, of 128 atoms whose images lie 15.2 Å apart, and corrected them likewise. That changed their energies by −0.09 eV at +4, −0.05 eV at +3, +0.02 eV at +2, −0.03 eV at +1, +0.11 eV at 0, +0.05 eV at −1, +0.08 eV at −1 with the hole trapped and −0.08 eV at −2. The results include those changes, while the structures, the relaxation that follows a capture and any other state's energy are the first cell's. Counting from the valence-band top, the first cell alone gave (+4/+3) at 0.53 eV; (+3/+1) at 0.58 eV; (+1/0) at 0.93 eV; (0/−1) unsettled at 1.80 eV; (−1/−2) at 2.79 eV. Not all of that is settled. A still larger cell might move (+1/0), (−1/−2) and the formation energy by up to as much again, either way.", "At a charge of −2, it has 4 Zn at 2.26 Å, where S had 4 Zn at 2.33 Å. At a charge of −1, with one unpaired electron and 62% of the atoms' spin on one Si and two Zn, it has 4 Zn at 2.28 to 2.36 Å, where S had 4 Zn at 2.33 Å. At a charge of 0, with two unpaired electrons and 34% of the atoms' spin on one Si, it has 4 Zn at 2.34 to 2.46 Å, where S had 4 Zn at 2.33 Å. At a charge of +1, with three unpaired electrons and 37% of the atoms' spin on one Si, it has 4 Zn at 2.50 Å, where S had 4 Zn at 2.33 Å. At a charge of +3, with one unpaired electron and 41% of the atoms' spin on one Si, it has 2 S at 2.25 to 2.29 Å and 2 Zn at 2.54 Å, where S had 4 Zn at 2.33 Å (of which 2 Zn are now 2.87 to 4.40 Å away), and lies 1.6 Å off the site.", "At a charge of +2 it or the atoms near it can rearrange, but the best such structure that was found misses being stable by 0.18 eV where it comes nearest: it has 1 S at 2.18 Å and 4 Zn at 2.41 to 2.65 Å, where S had 4 Zn at 2.33 Å, and lies 0.7 Å off the site, and one S atom has moved 1.0 Å towards the defect's site.", "At a charge of −1 the defect can capture a hole from the valence-band top, which frees 1.76 eV. The atoms then move, by 3.0 amu^½ Å in mass-weighted distance, and give 0.40 eV to phonons, so the emission peaks at 1.36 eV. Of that relaxation, 0.12 eV is the correction for the cell's size, mostly for the ions' polarisation beyond it. The motion and its forces are only those within the cell. By the forces that set off that motion, the phonons' mean energy is 25 meV, and so the Huang–Rhys factor is 16. That makes the band 0.23 eV wide at half its height in the cold, and 0.35 eV at 300 K. The two states' parabolas cross 1.2 eV up, which is the classical barrier to capture without light. Any error in HSE06's gap passes into these energies. Stiff modes rule the phonons' mean energy, so the Huang–Rhys factor is a lower bound. In our tests in GaN, this method's emission peaks were 0.15 to 0.9 eV too low.", "The spin isn't settled, since in the first supercell, with one unpaired electron the charge of +1 lies only about 0.03 eV higher than with three.", "The closed shell at a charge of +2 came out unstable beside a stable open one, from whose structure it wasn't started. So a lower form or spin of it may have been missed, and its energy and levels aren't settled.", "These numbers aren't settled, and are only for information. The charges that came out stable are +4, +3, +1, 0, −1 and −2. With the Fermi level at the valence-band top, the formation energy came out at 1.46 eV at a charge of +2. Counted from the valence-band top, the runs put the level (+3/+1) at 0.59 eV.", "The size correction reaches 2.8 eV in the first supercell, so the energy at a charge of +4 and +3 is less sure. Its structure at a charge of +4 isn't described here, and may differ by bonds that are broken or made. No charge more positive than +4 was calculated, though it may reach one, so a level may be missing, and the formation energy too high. Each charge's spin was chosen at a k-point that splits degenerate levels, and in PBEsol unless another came close there, so a higher one may be the true one. Only the nearest neighbours are listed, so longer bonds may be left out. HSE06 often makes so wide a gap too narrow, by a few tenths of an eV or, in the widest, by over 2 eV, so levels may lie further from one edge or both than is given, and one just inside the true gap may be missed. The edges' error also passes into the formation energies of charged states, and of those with a shallow or localised carrier.", "This defect has no settled list of stable charges in r²SCAN, HSE06 or DD-RSH-CAM, so the functionals aren't compared on those, or on whether it has donor or acceptor levels. Of the levels that can be compared, (+1/0) differs most: r²SCAN, HSE06 and DD-RSH-CAM put it 32%, 35% and 42% of the way up their gaps, and differ by 10% of the gap. Levels that aren't settled in r²SCAN, HSE06 or DD-RSH-CAM are left out of this comparison, and the functionals may differ more on those. These results aren't independent: each hybrid starts from r²SCAN's structures and spins and tries no other charge, and r²SCAN takes HSE06's band edges.", "Across a series of dopants on S's site in this crystal, r²SCAN, HSE06 and DD-RSH-CAM mostly agree on the trend of the levels that all three give as values. Among 5 dopants, 12 pairs of those levels have the same charges and lie at least 5% of the gap apart in some functional, and all three put 11 of these pairs in the same order. That leaves out any level that one of them doesn't settle, on which they may agree less."]}, "run_times": {"this_property": ["Our DFT code, r²SCAN single point (2 atoms, 6×6×6 k-mesh): 4 s on 4 vCPUs (AMD EPYC).", "Our DFT code, HSE06 single point (2 atoms, 6×6×6 k-mesh): 4 s on 16 vCPUs (AMD EPYC).", "Our DFT code, r²SCAN single point with band energies (2 atoms, 432 k-points, bands at 4 k-points): 3 s on 4 vCPUs (AMD EPYC).", "Our DFT code, r²SCAN DFPT Γ-point phonons, permittivity and Born charges with their ground state (2 atoms, 7×7×7 k-mesh, further k-points of its own for the field's response): 7 s on 4 vCPUs (AMD EPYC).", "pydefect, finite-size charge corrections, 44 runs: 2 to 5 s each on 4 vCPUs, summing to 98 s.", "Its runs, timed or not, include those on the perfect crystal, and any on an element, but not those behind its hull of competing phases."]}}